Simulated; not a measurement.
{"formula": "ZnIn2SnO6", "space_group": "R3", "property": "band gap", "method": {"name": "HSE06, without phonons or spin–orbit coupling, but for the values that name the coupling", "program": "dft", "known_error": "In our tests on 31 oxides and halides of Zn, Cd, Ga, In, Ge, Sn or Sb, HSE06's gap was nearly always narrower than the measured one, by 0.55 eV on average."}, "notes": ["HSE06's band edges were sought on its k-mesh, at points where the ground state's bands lie at or near their edges, and where its own levels pointed to a narrower gap. So a place that symmetry doesn't fix is usually taken from those bands, and is only rough.", "The change that spin–orbit coupling makes to the gap is from HSE06 made self-consistent with it.", "Coordinates of k are in the reciprocal axes of the conventional cell."], "values": {"band_gap_eV": 2.97, "gap_type": "indirect", "valence_top_at": "near k = (0, 0, 0.65)", "conduction_bottom_at": "Γ", "least_direct_gap_eV": 3.01, "least_direct_gap_at": "Γ", "band_gap_with_spin_orbit_eV": 2.97, "least_direct_gap_with_spin_orbit_eV": 3.0}, "structure": {"cell": {"a": 5.398, "c": 14.326}, "sites": [["Zn", "3a", 0, 0, 0], ["In", "3a", 0, 0, 0.2199], ["In", "3a", 0, 0, 0.7235], ["Sn", "3a", 0, 0, 0.5121], ["O", "9b", 0.012, 0.7118, 0.6112], ["O", "9b", 0.0198, 0.3137, 0.1135]], "relaxed_in": "r²SCAN", "starting_structure": "a calculated one from the Alexandria database"}, "ground_state": {"method": "r²SCAN", "program": "dft", "energy_above_hull_meV_per_atom": 40, "band_gap_eV": 1.89, "band_gap_with_spin_orbit_eV": 1.89, "magnetic_order": "none"}, "notes_on_the_results": {"notes": ["At their nearest, the two edges' k-points lie 0.29 Å⁻¹ apart."]}, "run_times": {"this_property": ["HSE06 single point with band energies, 2 runs (10 atoms): 6 s (3×3×3 k-mesh, bands at 1 k-point) and 14 s (98 k-points, bands at 2 k-points) on 16 vCPUs (AMD EPYC).", "HSE06+SOC single point with band energies (10 atoms, 3×3×3 k-mesh, bands at 1 k-point): 69 s on 16 vCPUs (AMD EPYC).", "Together these used 24 vCPU-minutes."]}}